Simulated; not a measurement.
{"formula": "SrLaIn6", "space_group": "Pmm2", "property": "Bader charges", "method": {"name": "r²SCAN, with Bader's analysis of the density", "program": "our DFT code", "known_error": "In our tests on over 100 crystals, our DFT code's and VASP's mean charges of an element differed by 0.01 e in the median, and by about 0.3 e at most, in perchlorates, where our DFT code's match a calculation with all the electrons."}, "notes": ["A Bader charge is not an oxidation state: in a salt it's usually smaller, and in an alloy it also counts how the atoms share the space.", "Our own script averages the atoms' charges, and gives any maximum of the density on a bond between two like atoms of a non-metal or metalloid to those atoms.", "Electrons between the atoms, as in an electride, count as an atom's unless the density has a maximum there."], "structure": {"cell": {"a": 4.957, "b": 6.725, "c": 6.758}, "sites": [["Sr", "1a", 0, 0, 0], ["La", "1d", 0.5, 0.5, 0.2145], ["In", "1b", 0, 0.5, 0.8709], ["In", "1c", 0.5, 0, 0.3568], ["In", "2g", 0, 0.2648, 0.4626], ["In", "2h", 0.5, 0.2479, 0.7492]], "relaxed_in": "r²SCAN", "starting_structure": "a calculated one from the Alexandria database"}, "values": {"mean_charges_e": {"Sr": 1.32, "La": 1.33, "In": -0.44}, "mean_basin_volumes_Å3": {"Sr": 20.8, "La": 26.1, "In": 29.7}}, "ground_state": {"method": "r²SCAN", "program": "our DFT code", "energy_above_hull_meV_per_atom": 61, "magnetic_order": "none"}, "run_times": {"this_property": ["Our DFT code, r²SCAN single point with Bader charges (8 atoms, 384 k-points): 82 s on 4 vCPUs (Intel Xeon)."]}}